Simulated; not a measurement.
{"material": "amorphous SiO₂/largely crystalline HfO₂ with an oxide layer of 50% B and 50% Sc", "family": "dipole layers between amorphous silica and largely crystalline hafnia", "design": {"dopant": "B", "codopant": "Sc", "share": 50}, "added_cations_1e14_per_cm2": {"B": 3.63, "Sc": 3.63}, "method": "Learned potentials made this structure. NEP89 quenched the two films, and PET-MAD relaxed them, and then, with every mass set to 25 u, melted the middle of the stack at 5000 K, held it at 3200 K for 4.5 ps, cooled it to 1400 K in 9 ps and then to 100 K, and relaxed it. r²SCAN at 500 eV (PAW, Γ point, dipole correction) then relaxed it for up to 12 steps, towards 0.12 eV/Å. Atoms tagged 0 stayed where the potentials put them, and those tagged 2 moved as one body. The undoped stacks' and crystalline oxides' values were calculated beforehand in the DFT code, with the same PAW files. A threshold shift is the vacuum step of a blank, which is the same stack with a layer of HfO₂, less this stack's.", "check_against_measurements": "This method missed its check: for six elements, differences between mean shifts were 0.32 V off, where 0.25 was allowed and predicting no change gives 0.44. That supports a large change's direction, and not its size. The other quantities are unchecked. No measured shift was compared for B. Measured with Sc alone, in other stacks: −0.05 V for a whole film of its oxide, with fixed charge taken out (Adachi et al., ECS Transactions 11(4), 157, 2007).", "limits": "There is no silicon channel, gate metal or fixed charge, and the layer was put at the interface by hand. The potentials have no explicit long-range electrostatics. PET-MAD's energies favour large dipoles more than r²SCAN's do, so it probably exaggerates differences between layers. The slab's free faces can set its gap. The melt's height is fixed by an assumed volume for each oxide, which the added thickness mostly repeats.", "note": "This is one small glass. Its step scatters from glass to glass by 0.6 to 1.2 V, depending on the layer, so only the mean of many is a prediction. A state's shares are as the DFT code divides it among the atoms, and another division would give other shares.", "zero_of_the_shifts": "The blank only adds HfO₂ to HfO₂, which should shift nothing, yet its vacuum step lies 0.26 ± 0.05 V from that of the stack with no layer, for an unknown cause. So the zero of these shifts is unsure by about that much, and those from the blank were mostly more negative than the measured ones. This layer's mean shift is negative from the blank and positive from the stack with no layer, so the calculation doesn't show which way it moves a threshold.", "threshold_shift_of_all_cells_V": {"mean": -0.208, "standard_error": 0.075, "cells": 126, "mean_from_the_stack_with_no_layer": 0.061}, "r2SCAN": {"vacuum_step_hafnia_less_silica_eV": -0.355, "slab_gap_eV": 3.938, "highest_filled_state_shares": {"O": 0.95, "Si": 0.0, "Hf": 0.04, "B": 0.0, "Sc": 0.0}, "lowest_empty_state_shares": {"O": 0.61, "Si": 0.37, "Hf": 0.0, "B": 0.0, "Sc": 0.02}, "threshold_shift_V": -1.068, "largest_force_left_eV_per_angstrom": 0.318, "dopants": {"B": {"effective_coordination_number": 3.16, "oxygen_bond_angstrom": 1.397, "share_of_its_oxygens_on_Si": 0.5, "share_of_its_oxygens_on_Hf": 0.42}, "Sc": {"effective_coordination_number": 5.02, "oxygen_bond_angstrom": 2.105, "share_of_its_oxygens_on_Si": 0.25, "share_of_its_oxygens_on_Hf": 0.85}}, "Si_O_Si_bridges": 40, "oxygens_on_one_Si": 15, "O_O_bonds": 0}, "structure_from_the_learned_potentials": {"cell_angstrom": [10.5, 10.5, 29.0], "elements": "O O Si O O O O O O Si Si O Si Si Si O O O Si O O O Si O O O Si Si O O Si O O O Si O Si O O Si O O O O O Si O Si O Si Si O O Si Si Si O O O O O Si O O O O Si Si O O O O Hf Hf O Hf O O Hf O Hf O O Hf Hf O Hf O Hf O O O O O O Hf O O O O O Hf O Hf O O Hf Hf O O Hf O O O O O O O O O Hf O O O O Hf O O Hf Hf Hf O O Hf O Hf Hf O O O O O Hf O B O O O Sc Sc O B Sc O O B O B O Sc O O O O", "tags": "10000100011111010100010000011110100100011101110110011100100100010010101011121212111122212122221111112211112121212221212212112212111122222222112211111111111111111111", "positions_angstrom": [[5.11, 4.712, 10.307], [2.27, 1.735, 8.594], [4.449, 5.534, 6.397], [8.019, 7.15, 5.404], [8.524, 3.012, 6.628], [10.492, 5.285, 10.66], [5.318, 6.712, 5.656], [0.569, 9.319, 8.844], [6.514, 10.289, 7.894], [1.867, 1.613, 10.165], [0.793, 9.162, 11.03], [5.717, 9.019, 9.867], [0.003, 1.906, 14.733], [10.09, 3.184, 17.467], [6.81, 8.898, 8.712], [9.588, 1.983, 13.405], [5.598, 1.404, 6.031], [8.346, 9.008, 9.341], [6.651, 0.181, 6.296], [6.735, 7.722, 7.602], [9.37, 0.597, 8.048], [8.518, 0.31, 17.928], [8.494, 4.187, 7.741], [1.124, 5.967, 8.52], [9.398, 8.479, 7.095], [2.342, 7.92, 7.373], [1.857, 1.486, 7.006], [10.024, 3.733, 10.382], [3.262, 1.712, 10.954], [4.314, 7.419, 14.634], [6.727, 1.038, 13.073], [7.057, 4.287, 8.442], [4.723, 6.053, 12.476], [2.818, 5.676, 6.303], [5.484, 4.293, 8.786], [6.785, 6.504, 14.402], [4.62, 2.615, 6.529], [8.17, 0.663, 5.859], [8.886, 5.684, 7.325], [4.119, 8.913, 10.091], [10.3, 9.046, 12.212], [4.007, 7.302, 10.183], [1.88, 10.378, 6.774], [1.234, 0.176, 10.753], [0.817, 2.754, 10.533], [1.288, 6.09, 10.155], [4.791, 5.529, 7.992], [5.228, 6.225, 14.025], [5.604, 7.806, 16.614], [1.972, 9.331, 8.008], [1.638, 6.504, 7.053], [8.947, 3.381, 11.495], [7.742, 10.433, 12.513], [4.149, 5.863, 10.973], [9.27, 1.555, 6.724], [6.573, 7.714, 5.982], [1.336, 7.704, 10.602], [0.367, 1.914, 6.448], [4.869, 4.063, 5.797], [5.323, 0.965, 12.273], [4.868, 2.918, 8.131], [9.285, 6.987, 6.443], [3.149, 9.836, 9.0], [6.461, 0.676, 14.629], [9.59, 3.572, 8.769], [6.321, 9.27, 5.51], [3.803, 0.626, 12.038], [9.541, 9.507, 8.351], [8.582, 3.287, 18.036], [3.066, 2.214, 6.209], [2.593, 5.38, 10.814], [0.346, 6.641, 6.051], [4.893, 10.131, 19.37], [7.928, 4.906, 19.219], [6.045, 2.816, 16.458], [3.035, 0.685, 22.059], [7.302, 5.61, 17.344], [8.284, 9.777, 21.58], [4.554, 3.912, 19.571], [6.533, 7.372, 23.593], [4.953, 0.905, 15.844], [0.424, 2.12, 18.279], [2.466, 3.54, 19.107], [0.738, 6.059, 16.023], [10.034, 5.933, 22.07], [3.03, 4.559, 23.544], [8.288, 3.268, 23.166], [6.586, 3.403, 19.498], [4.786, 8.52, 23.164], [0.509, 7.98, 16.093], [1.286, 7.049, 21.778], [4.783, 1.804, 21.773], [4.785, 7.051, 21.775], [3.032, 9.809, 23.527], [5.154, 4.787, 14.832], [7.611, 7.359, 16.159], [10.339, 0.354, 15.215], [0.305, 5.323, 14.164], [5.653, 0.285, 17.584], [2.517, 5.227, 15.965], [10.033, 7.371, 23.593], [3.035, 5.932, 22.07], [4.447, 1.943, 19.125], [2.36, 1.61, 18.487], [8.586, 8.884, 15.244], [3.245, 5.773, 20.009], [6.534, 5.935, 22.067], [1.584, 8.934, 19.356], [10.038, 2.118, 23.586], [1.343, 10.143, 17.796], [8.285, 8.523, 23.165], [2.86, 0.213, 19.922], [8.29, 4.527, 21.587], [1.289, 1.803, 21.768], [1.28, 9.774, 21.58], [10.11, 9.248, 19.617], [6.537, 9.815, 23.536], [0.299, 4.678, 17.567], [4.79, 9.776, 21.581], [10.039, 4.561, 23.544], [8.126, 9.451, 19.353], [3.035, 2.115, 23.593], [6.725, 0.526, 19.958], [9.856, 5.541, 19.941], [4.78, 4.525, 21.587], [4.784, 3.268, 23.168], [6.346, 5.919, 19.94], [6.535, 4.562, 23.538], [1.321, 5.268, 19.381], [3.919, 3.915, 16.205], [10.001, 9.535, 16.846], [4.237, 9.554, 15.625], [8.283, 7.052, 21.776], [10.036, 0.684, 22.06], [6.534, 2.121, 23.589], [1.285, 8.518, 23.164], [6.534, 0.686, 22.061], [3.037, 7.369, 23.596], [10.034, 9.813, 23.535], [8.286, 1.803, 21.773], [3.702, 8.502, 18.965], [6.269, 8.554, 19.307], [1.287, 3.267, 23.166], [1.285, 4.523, 21.585], [8.614, 3.025, 12.854], [1.355, 7.071, 18.581], [9.019, 5.777, 15.532], [3.27, 1.984, 16.788], [9.188, 9.933, 13.636], [5.039, 7.023, 18.691], [9.907, 2.881, 15.882], [4.693, 8.292, 15.644], [7.106, 4.36, 15.579], [3.68, 9.582, 11.496], [8.597, 8.171, 17.742], [2.751, 1.844, 14.113], [3.924, 2.392, 14.517], [9.496, 5.119, 14.37], [8.595, 4.229, 13.838], [6.951, 1.82, 18.253], [2.795, 0.717, 13.31], [1.547, 2.34, 14.519], [7.274, 2.553, 12.966], [4.606, 4.918, 17.837]]}, "structure_after_r2SCAN": {"cell_angstrom": [10.5, 10.5, 29.0], "elements": "O O Si O O O O O O Si Si O Si Si Si O O O Si O O O Si O O O Si Si O O Si O O O Si O Si O O Si O O O O O Si O Si O Si Si O O Si Si Si O O O O O Si O O O O Si Si O O O O Hf Hf O Hf O O Hf O Hf O O Hf Hf O Hf O Hf O O O O O O Hf O O O O O Hf O Hf O O Hf Hf O O Hf O O O O O O O O O Hf O O O O Hf O O Hf Hf Hf O O Hf O Hf Hf O O O O O Hf O B O O O Sc Sc O B Sc O O B O B O Sc O O O O", "tags": "10000100011111010100010000011110100100011101110110011100100100010010101011121212111122212122221111112211112121212221212212112212111122222222112211111111111111111111", "positions_angstrom": [[5.09, 4.716, 10.29], [2.27, 1.735, 8.594], [4.449, 5.534, 6.397], [8.019, 7.15, 5.404], [8.524, 3.012, 6.628], [10.467, 5.305, 10.643], [5.318, 6.712, 5.656], [0.569, 9.319, 8.844], [6.514, 10.289, 7.894], [1.804, 1.625, 10.163], [0.796, 9.155, 11.033], [5.716, 8.983, 9.86], [0.139, 2.044, 14.384], [10.1, 3.426, 17.087], [6.81, 8.898, 8.712], [9.493, 2.068, 13.244], [5.598, 1.404, 6.031], [8.345, 9.006, 9.33], [6.651, 0.181, 6.296], [6.735, 7.722, 7.602], [9.37, 0.597, 8.048], [8.424, 0.538, 17.578], [8.494, 4.187, 7.741], [1.124, 5.967, 8.52], [9.398, 8.479, 7.095], [2.342, 7.92, 7.373], [1.857, 1.486, 7.006], [9.982, 3.763, 10.368], [3.161, 1.755, 10.99], [4.192, 7.605, 14.43], [6.688, 1.111, 12.762], [7.057, 4.287, 8.442], [4.7, 6.19, 12.352], [2.818, 5.676, 6.303], [5.484, 4.293, 8.786], [6.746, 7.176, 13.953], [4.62, 2.615, 6.529], [8.17, 0.663, 5.859], [8.886, 5.684, 7.325], [4.117, 8.907, 10.064], [10.327, 9.048, 12.226], [3.94, 7.304, 10.06], [1.88, 10.378, 6.774], [1.201, 0.177, 10.737], [0.743, 2.75, 10.526], [1.272, 6.092, 10.154], [4.791, 5.529, 7.992], [5.277, 6.549, 13.829], [5.535, 7.981, 16.355], [1.972, 9.331, 8.008], [1.638, 6.504, 7.053], [8.814, 3.465, 11.389], [7.811, 10.601, 12.249], [4.119, 5.89, 10.898], [9.27, 1.555, 6.724], [6.573, 7.714, 5.982], [1.326, 7.703, 10.586], [0.367, 1.914, 6.448], [4.869, 4.063, 5.797], [5.452, 1.049, 11.712], [4.868, 2.918, 8.131], [9.285, 6.987, 6.443], [3.149, 9.836, 9.0], [6.121, 0.624, 14.195], [9.59, 3.572, 8.769], [6.321, 9.27, 5.51], [3.93, 0.666, 11.909], [9.541, 9.507, 8.351], [8.488, 3.571, 17.321], [3.066, 2.214, 6.209], [2.576, 5.371, 10.786], [0.346, 6.641, 6.051], [4.82, 10.314, 18.992], [7.873, 5.079, 18.856], [5.961, 2.896, 16.116], [2.973, 0.835, 21.686], [7.233, 5.854, 17.056], [8.223, 9.927, 21.208], [4.518, 4.089, 19.196], [6.472, 7.522, 23.221], [4.724, 0.998, 15.487], [0.304, 2.411, 18.079], [2.44, 3.767, 18.701], [0.706, 6.286, 15.66], [9.973, 6.083, 21.698], [2.969, 4.709, 23.171], [8.226, 3.418, 22.794], [6.581, 3.554, 19.071], [4.724, 8.67, 22.792], [0.447, 8.187, 15.815], [1.224, 7.199, 21.405], [4.722, 1.954, 21.401], [4.723, 7.201, 21.403], [2.971, 9.959, 23.154], [5.387, 5.161, 14.724], [7.548, 7.593, 15.82], [10.49, 0.537, 14.976], [0.192, 5.567, 13.807], [5.565, 0.427, 17.192], [2.49, 5.436, 15.578], [9.971, 7.521, 23.22], [2.973, 6.082, 21.698], [4.378, 2.137, 18.689], [2.292, 1.835, 18.102], [8.546, 9.211, 15.059], [3.22, 5.958, 19.639], [6.472, 6.085, 21.695], [1.575, 9.165, 19.024], [9.977, 2.268, 23.214], [1.358, 10.412, 17.474], [8.223, 8.673, 22.792], [2.814, 0.443, 19.565], [8.228, 4.677, 21.215], [1.227, 1.953, 21.396], [1.218, 9.924, 21.207], [10.068, 9.511, 19.099], [6.475, 9.965, 23.164], [0.266, 4.935, 17.22], [4.728, 9.926, 21.208], [9.978, 4.711, 23.172], [8.033, 9.648, 18.999], [2.973, 2.265, 23.221], [6.634, 0.712, 19.583], [9.796, 5.692, 19.575], [4.718, 4.675, 21.215], [4.722, 3.418, 22.796], [6.307, 6.062, 19.588], [6.473, 4.712, 23.166], [1.274, 5.476, 19.027], [3.936, 4.178, 15.817], [9.978, 9.742, 16.632], [3.954, 9.661, 15.56], [8.222, 7.202, 21.403], [9.975, 0.834, 21.688], [6.473, 2.271, 23.217], [1.223, 8.668, 22.792], [6.473, 0.836, 21.689], [2.975, 7.519, 23.224], [9.972, 9.963, 23.163], [8.224, 1.953, 21.401], [3.63, 8.686, 18.62], [6.194, 8.727, 18.997], [1.226, 3.417, 22.794], [1.223, 4.673, 21.212], [8.509, 3.119, 12.753], [1.299, 7.294, 18.278], [8.941, 6.021, 15.236], [3.125, 2.198, 16.333], [9.21, 10.16, 13.467], [4.978, 7.198, 18.374], [10.297, 3.117, 15.524], [4.535, 8.453, 15.467], [7.2, 4.388, 15.561], [3.695, 9.602, 11.464], [8.498, 8.375, 17.449], [2.885, 2.139, 13.738], [3.916, 2.912, 14.103], [9.408, 5.315, 14.103], [8.527, 4.33, 13.709], [6.855, 1.945, 17.828], [3.266, 0.807, 13.389], [1.565, 2.445, 13.744], [7.183, 2.64, 12.918], [4.603, 5.111, 17.498]]}, "run_times": ["melt and quench of 2 cells with the learned potential PET-MAD, 64 runs (164 atoms): 2,344 to 6,112 s each on 4 vCPUs (AMD EPYC, Intel Xeon).", "r²SCAN relaxation, 128 runs (164 atoms): 100 to 1,274 s each on 16 vCPUs (AMD EPYC, Intel Xeon).", "HSE06 single point, 4 runs (164 atoms): 484 to 896 s each on 16 vCPUs (AMD EPYC, Intel Xeon)."]}